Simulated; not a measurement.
{"formula": "CsKSn2Sb2", "space_group": "P3m1", "property": "refractive index and optical absorption", "method": {"name": "r²SCAN+rVV10 by independent particles, moved to HSE06's gap, without excitons, local fields, phonons or spin–orbit coupling", "program": "dft", "known_error": "In our tests on 54 crystals with direct gaps over 1.2 eV, it missed the refractive index measured below the gap by 3% on average, while Abbe numbers were about a quarter too high, and absorption near the edge was often only half the measured."}, "notes": ["If p, d or f levels of Sb form a band edge, spin–orbit coupling mixes them, which can shrink the spread between polarisations.", "The remaining notes are on the crystal's structure and ground state.", "Without spin–orbit coupling, a narrow gap in r²SCAN+rVV10 of a compound of Sb, Te, Hg or Tl can be too wide as well as too narrow.", "With spin–orbit coupling a gap in r²SCAN+rVV10 is usually too narrow, so it needn't be nearer the real one than the gap without."], "caution": "Some of these results are doubtful; see the notes after them.", "structure": {"cell": {"a": 4.423, "c": 13.56}, "sites": [["Cs", "1a", 0, 0, 0], ["K", "1b", "1/3", "2/3", 0.5006], ["Sn", "1c", "2/3", "1/3", 0.2178], ["Sn", "1c", "2/3", "1/3", 0.6915], ["Sb", "1a", 0, 0, 0.3214], ["Sb", "1b", "1/3", "2/3", 0.795]], "relaxed_in": "r²SCAN+rVV10", "starting_structure": "a calculated one from the Open Quantum Materials Database"}, "values": {"refractive_index_at_long_wavelengths": 3.23, "electronic_permittivity": 10.4, "refractive_index_at_589_nm": 4.03, "refractive_index_at_589_nm_by_polarisation": {"across c": 4.38, "along c": 3.19}, "birefringence_at_long_wavelengths": 0.391, "birefringence_at_589_nm": 1.191, "abbe_number": null, "onset_of_direct_absorption_at_1_per_μm_eV": 1.0, "onset_above_band_gap_eV": 0.34, "onset_of_direct_absorption_at_10_per_μm_eV": 1.89, "direct_absorption_at_589_nm_per_μm": 21, "efficiency_of_an_ideal_solar_cell_0.5_μm_thick_by_direct_absorption_percent": 17.4}, "ground_state": {"method": "r²SCAN+rVV10", "program": "dft", "energy_above_hull_meV_per_atom": 0, "magnetic_order": "none"}, "notes_on_the_results": {"notes": ["Every transition is moved up by 0.15 eV, which makes the least direct gap 0.67 eV, as in HSE06. That is also its band gap, to within 0.02 eV.", "The transition across r²SCAN+rVV10's least direct gap, at Γ, is allowed: its Kane energy 2|p|²/m is 1.52 eV, as a mean over polarisations (0.00 across c and 4.6 along c).", "Direct absorption that is under 1 per μm, but can still matter in a thick piece, begins at the least direct gap of 0.67 eV.", "Some polarisation reaches 1 per μm at 0.70 eV, and at 1.45 eV all of them do, a spread of 0.76 eV. By axis, it is first reached at 1.45 eV across c and 0.70 eV along c.", "Up to 8 eV, the mean ε₂, smoothed by 0.1 eV, has a peak of 19 at 3.2 eV.", "Light of 589 nm lies above the direct gap, so the index there is the real part of a complex one, which we haven't tested and which can change fast with the wavelength. The mean index rises by 0.2358 from 656 to 486 nm, for an Abbe number of 12.8, which doesn't count, since the crystal absorbs at or near those wavelengths.", "Sunlight (AM1.5G) offers 61.1 mA/cm² above the band gap of 0.66 eV, of which a film 500 nm thick on a mirror, with no reflection at its front, absorbs 49.4. With only the radiative loss of a perfect absorber with that gap, a film's efficiency would be 17.4%.", "Spin–orbit coupling, which is left out, narrows the least direct gap by 0.08 eV, and may move the onsets by as much.", "The onsets share the error of HSE06's gap. In our tests on 27 semiconductors to which it gave under 1 eV, HSE06 missed the measured gap by 0.2 eV on average."]}, "run_times": {"this_property": ["HSE06 single point with band energies (6 atoms, 72 k-points, bands at 2 k-points): 42 s on 16 vCPUs (Intel Xeon).", "r²SCAN+rVV10 single point with independent-particle optics (6 atoms, 192 k-points, 78 bands, k·p interpolation between the k-points): 24 s on 4 vCPUs (AMD EPYC).", "r²SCAN+rVV10 single point with independent-particle optics (6 atoms, 192 k-points, 1 k-point for the optics, 12 empty bands): 16 s on 4 vCPUs (AMD EPYC).", "Together these used 14 vCPU-minutes."]}}